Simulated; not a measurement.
{"formula": "In1.25Lu0.75O3", "space_group": "Ia-3", "property": "random alloy", "of": {"alloy": "(In1-xLux)2O3", "x": 0.375}, "method": {"name": "r²SCAN on a special quasirandom cell of 120 atoms, at 0 K and without the entropy of mixing; the gap is HSE06's without spin–orbit coupling, self-consistent on one k-point, plus what a dense mesh adds in the end members, and with degenerate band edges averaged", "program": "The DFT code, and icet 4.0 for the arrangement", "known_error": "In our tests on 31 oxides and halides of Zn, Cd, Ga, In, Ge, Sn or Sb, HSE06's gap was nearly always narrower than the measured one, by 0.55 eV on average."}, "notes": ["The distances are means over each shared site's 6 nearest atoms.", "Lu is spread evenly over 2 kinds of site, though real atoms may prefer one.", "The formation energy is relative to hcp Lu (ferromagnetic in r²SCAN, unlike the real metal; the moments lower it by about 25 meV per atom), tetragonal In and O₂ molecules.", "Our list of phases has no other structure of this formula, so none was compared."], "caution": "Some of these results are doubtful; see the notes after them.", "structure": {"cell": {"a": 10.243}, "sites": [[{"In": 0.625, "Lu": 0.375}, "8a", 0, 0, 0], [{"In": 0.625, "Lu": 0.375}, "24d", 0.2833, 0, 0.25], ["O", "48e", 0.0962, 0.1412, 0.6309]], "relaxed_in": "r²SCAN", "starting_structure": "one between the relaxed In2O3 and Lu2O3, both begun in the structure of In2O3, which is a measured one from the Crystallography Open Database"}, "values": {"band_gap_eV": 3.47, "band_gap_with_spin_orbit_eV": null, "gap_type": null, "bowing_at_this_x_eV": null, "end_members_gaps_in_this_structure_eV": {"In2O3": 2.6, "Lu2O3": 5.36}, "mixing_energy_meV_per_atom": 22.2, "interaction_parameter_eV_per_shared_site": 0.236, "formation_energy_eV_per_atom": -2.582, "density_g_per_cm3": 7.98, "volume_Å3_per_atom": 13.43, "volume_above_vegards_law_percent": 0.3, "mean_nearest_neighbour_distances_Å": {"In–O": 2.2, "Lu–O": 2.22}}, "ground_state": {"method": "r²SCAN", "program": "dft", "energy_above_hull_meV_per_atom": 22}, "notes_on_the_results": {"notes": ["The valence top has only 47% of its weight at Γ, unlike an end member's, so the gap counts as neither direct nor indirect. It may be narrower in a larger cell.", "The gap with spin–orbit coupling has no value, since the coupling was calculated in r²SCAN, whose valence top here is probably Lu's 4f level, which HSE06 puts deeper.", "The bowing has no value, since a band edge is unlike the end members'. Taken as they stand, the gaps would give 0.71 eV.", "The structure is the supercell's average, in In2O3's symmetry, and the atoms lie up to 0.06 Å from its sites. A learned potential took the relaxation's first steps, and DFT finished it."]}, "run_times": {"this_property": ["The learned potential PET-MAD, first guess at the structure, which DFT may not use, 2 runs (40 atoms): 12 to 16 s each on 4 vCPUs (Intel Xeon).", "r²SCAN single point, 4 runs (40 atoms): from 15 s (24 k-points) to 88 s (3×3×3 k-mesh, spin-polarised) on 4 vCPUs, summing to 3.0 min.", "r²SCAN single point (40 atoms, 5×5×5 k-mesh): 3 s on one H100 GPU.", "r²SCAN single point, 2 runs (40 atoms): 24 s (5×5×5 k-mesh) and 39 s (3×3×3 k-mesh, spin-polarised) on 16 vCPUs (AMD EPYC).", "r²SCAN relaxation (40 atoms, 3×3×3 k-mesh, 6 steps): 6 s on one H100 GPU.", "r²SCAN relaxation, 4 runs: from 29 s (40 atoms, 3×3×3 k-mesh, 2 steps) to 10 min (120 atoms, 2×2×2 k-mesh, 5 steps) on 16 vCPUs, summing to 13 min.", "r²SCAN single point with band energies (40 atoms, 3×3×3 k-mesh, bands at 25 k-points): 3 s on one H100 GPU.", "r²SCAN single point with band energies, 4 runs (40 atoms, bands at 2 k-points): from 14 s (3×3×3 k-mesh) to 29 s (3 k-points) on 4 vCPUs, summing to 84 s.", "r²SCAN single point with band energies, 2 runs: 29 s (40 atoms, 3×3×3 k-mesh, bands at 25 k-points) and 24 min (120 atoms, 1 k-point, bands at 13 k-points) on 16 vCPUs.", "The learned potential PET-MAD, relaxations of the shaken end members, with the choice of their supercell (120 atoms): 64 s on 4 vCPUs (Intel Xeon).", "HSE06 single point with band energies, 2 runs (40 atoms, 3×3×3 k-mesh, bands at 2 k-points): 2.2 to 4.2 min each on 32 vCPUs (Intel Xeon).", "HSE06 single point with band energies, 2 runs (40 atoms, 3 k-points, bands at 2 k-points): 4.5 to 9.5 min each on 16 vCPUs (Intel Xeon).", "icet and the learned potential PET-MAD, search for a special quasirandom structure, and its relaxation to start DFT from (120 atoms): 66 s on 4 vCPUs (Intel Xeon).", "r²SCAN+SOC single point with band energies, 2 runs (40 atoms, 3 k-points, bands at 2 k-points): 4.7 to 13 min each on 4 vCPUs (Intel Xeon).", "r²SCAN+SOC single point with band energies (120 atoms, 1 k-point, bands at 1 k-point): 58 min on 16 vCPUs (Intel Xeon).", "HSE06 single point with unfolded bands, 2 runs (120 atoms, 1 k-point, bands at 1 k-point): 29 to 73 min each on 16 vCPUs (Intel Xeon).", "Together these used 62 vCPU-hours and 11 s of an H100.", "Its runs, timed or not, include those on its pure end members."]}}